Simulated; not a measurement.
{"formula": "C6H18N2O10Te2V2", "space_group": "P2_1/c", "property": "band gap", "method": {"name": "HSE06, without phonons or spin–orbit coupling, but for the values that name the coupling", "program": "dft"}, "notes": ["Coordinates of k are in the reciprocal axes of the conventional cell.", "The remaining notes are on the crystal's structure and ground state.", "Another structure of this formula may hold other molecules, as an isomer does, and then isn't a form of the same compound."], "structure": {"cell": {"a": 13.027, "b": 5.136, "c": 11.153, "beta": 92.46}, "sites": [["N", "4e", 0.2319, 0.2476, 0.3491], ["H", "4e", 0.0265, 0.6593, 0.1361], ["H", "4e", 0.0412, 0.0825, 0.8008], ["H", "4e", 0.0492, 0.2334, 0.0663], ["H", "4e", 0.117, 0.5277, 0.5079], ["H", "4e", 0.1272, -0.0158, 0.2738], ["H", "4e", 0.1465, 0.5389, 0.9321], ["H", "4e", 0.2256, 0.1228, 0.778], ["H", "4e", 0.2541, 0.1567, 0.9275], ["H", "4e", 0.289, 0.1155, 0.33], ["V", "4e", 0.3352, 0.6652, 0.123], ["C", "4e", 0.0444, 0.2265, 0.8736], ["C", "4e", 0.0465, 0.0878, 0.9943], ["C", "4e", 0.1352, 0.0956, 0.357], ["O", "4e", 0.2246, 0.5167, 0.1277], ["O", "4e", 0.3245, 0.5623, 0.5445], ["O", "4e", 0.34, 0.688, 0.7818], ["O", "4e", 0.3982, 0.0185, 0.4902], ["O", "4e", 0.4625, 0.5101, 0.2023], ["Te", "4e", 0.4595, 0.7323, 0.8847]], "relaxed_in": "r²SCAN+U+rVV10 (U = 1 eV on V)", "starting_structure": "a measured one from the Crystallography Open Database"}, "values": {"band_gap_eV": 4.32, "gap_type": "indirect", "valence_top_at": "Γ", "conduction_bottom_at": "zone-boundary point k = (0.5, 0.5, 0)", "least_direct_gap_eV": 4.38, "least_direct_gap_at": "zone-boundary point k = (0.5, 0, 0)", "band_gap_with_spin_orbit_eV": 4.3}, "ground_state": {"method": "r²SCAN+U+rVV10", "program": "dft", "energy_above_hull_meV_per_atom": 162, "band_gap_eV": 3.29, "band_gap_with_spin_orbit_eV": 3.28, "magnetic_order": "none"}, "notes_on_the_results": {"notes": ["The gap with spin–orbit coupling is HSE06's, less the 0.02 eV that the coupling takes from the gap in r²SCAN on this structure.", "The remaining notes are on the crystal's structure and ground state.", "Another structure of this formula, a measured one (COD 4507748) in space group P2_1/c too but with its atoms arranged differently, lies 45 meV per atom above the crystal."], "on_the_method": {"known_error": "In our tests on 35 oxides of early transition metals to which it gave over 4 eV, HSE06's gap was always wider than the measured one, mostly an edge of absorption, by 1.0 eV on average."}}, "run_times": {"this_property": ["HSE06 single point with band energies (80 atoms, 8 k-points, bands at 4 k-points): 51 s on 32 vCPUs (Intel Xeon).", "r²SCAN single point, 2 runs (80 atoms): 10 s (12 k-points) and 27 s (60 k-points) on 16 vCPUs (Intel Xeon).", "r²SCAN single point with band energies, 2 runs (80 atoms, 12 k-points): 10 s (bands at 15 k-points) and 32 s (bands at 42 k-points) on 16 vCPUs.", "r²SCAN+SOC single point with band energies (80 atoms, 12 k-points, with a search for the band edges over many further k-points): 74 s on 16 vCPUs (Intel Xeon).", "Together these used 68 vCPU-minutes.", "Of these, the runs added for a hybrid functional (methods run: HSE06) used 27 vCPU-minutes.", "Of these, the runs added for a study of the band edges with spin–orbit coupling (methods run: r²SCAN, r²SCAN+SOC) used 41 vCPU-minutes.", "A calculation may also rest on runs that weren't added for it."]}}